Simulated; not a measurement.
{"material": "Pnma YScO₃(110) on Fdd2 PdF₄(100)", "family": "junctions of semiconductors and insulators", "design": {"substrate": "PdF4", "film": "YScO3", "fit": 1}, "method": "One abrupt interface between two stoichiometric slabs in vacuum, at 0 K, with the film strained to the substrate. Indices are on the axes of each space group's standard setting. Each crystal was relaxed beforehand in r²SCAN+rVV10 in VASP. The learned potential PET-MAD ranked its faces and endings, and with D3 chose the arrangement, and but for magnetic metals and some other magnets set the film's thinning and inner displacements and each slab's far face, which DFT holds as they are. r²SCAN+rVV10 in our DFT code (PAW, 480 eV, dipole correction) relaxed up to 6 Å on each side of the interface, and the same atoms of each slab alone, for up to three pairs of endings. The values are those of the pair with the highest work of separation less the cost of its two cuts, which is the potential's less what the bare slabs gain in DFT. Band edges are those of the unstrained bulk crystals in HSE06, plus any spin–orbit shift from r²SCAN in VASP, lined up by the atoms' potentials in each slab's middle, and followed to the interface along any field there.", "check_against_measurements": {"summary": "The valence offsets were compared with published measurements on 103 pairs, whatever face was measured, and the conduction offsets on 40, many of them derived from measured gaps. They were 0.91 and 0.93 eV off (root mean square). Half of the valence offsets were within 0.38 eV, but 19 missed by over 1 eV, and the worst by 3.9 eV. Sorted afterwards, those with a face that is said to be made neutral by a partly filled plane, or with a warning of a field, did no better than predicting no change, and those with a gap of over 6 eV were about 1.2 eV off. The work and the dipole are unchecked. About a fifth of the library was added after this comparison: most of its magnets, ordered alloys and semimetals, every crystal of over 24 atoms, and those with Pr, Nd or a noble gas.", "properties": {"valence offset": {"bar": "missed, with a mean error in a change of 0.92 eV, against a bar of 0.35 and 1.76 for predicting no change", "least_change_taken_as_resolved": "0.95 eV"}, "conduction offset": {"bar": "missed, with a mean error in a change of 0.70 eV, against a bar of 0.35 and 1.42 for predicting no change", "least_change_taken_as_resolved": "0.95 eV"}}}, "warnings": ["Nothing tests how far the two crystals would react in time, or whether this interface could be grown. Other faces, endings or oxygen contents can give very different values."], "caution": "Some of these results are doubtful; see the notes after them.", "substrate": {"formula": "PdF4", "space_group": "Fdd2", "lattice_lengths_A": [9.1, 9.437, 5.586], "face": "(100)", "cells_in_the_ending": 1, "outer_planes_before_relaxing": "F₂, Pd at 1.2 Å, F₄ at 2.4 Å (the cut goes through a plane of F₄, and leaves it partly filled, with F₂)", "on_the_relaxed_bare_face": "each element's outermost atom lies at a depth of 0.0 Å for F and 1.4 Å for Pd", "hse06_gap_eV": 2.96, "r2scan_rvv10_gap_without_spin_orbit_coupling_eV": 1.27, "spin_orbit_coupling_included": true, "bare_ionisation_energy_eV": 11.63, "bare_electron_affinity_eV": 8.67}, "film": {"formula": "YScO3", "space_group": "Pnma", "lattice_lengths_A": [5.715, 7.888, 5.417], "face": "(110)", "cells_in_the_ending": 1, "outer_planes_before_relaxing": "O₂, YO at 0.7 Å, Sc₂ at 1.4 Å, YO at 2.1 Å (the cut goes through a plane of YO₃, and leaves it partly filled, with O₂)", "on_the_relaxed_bare_face": "each element's outermost atom lies at a depth of 0.0 Å for O, 0.5 Å for Y and 1.2 Å for Sc", "note": "The lattice lengths are the unstrained crystal's, and the bare levels the strained film's.", "hse06_gap_eV": 6.3, "r2scan_rvv10_gap_without_spin_orbit_coupling_eV": 5.03, "spin_orbit_coupling_included": true, "bare_ionisation_energy_eV": 7.62, "bare_electron_affinity_eV": 1.32}, "fit": "1 cell of YScO₃(110) on 2 of PdF₄(100), with [001] along [01-1], in 52.7 Å² and 180 atoms; the film is strained by +1.6% and −1.7% in the plane and +0.1% along its normal", "values": {"valence_offset_eV": 1.3, "conduction_offset_eV": 4.65, "work_of_separation_J_per_m2": 1.94, "shortest_distance_across_A": 1.99, "interface_dipole_eV": -2.71, "alignment": "staggered (type II), with the lower conduction edge in PdF₄ and the higher valence edge in YScO₃"}, "standard_errors": {"work_of_separation_J_per_m2": 0.12, "valence_offset_eV": 0.12, "conduction_offset_eV": 0.12, "interface_dipole_eV": 0.95, "shortest_distance_across_A": 0.08}, "definitions": {"valence_offset_eV": "The film's valence edge less the substrate's.", "conduction_offset_eV": "The film's conduction edge less the substrate's.", "work_of_separation_J_per_m2": "The energy to part the interface into two relaxed slabs, with the film still strained.", "shortest_distance_across_A": "The shortest distance between an atom of the substrate and one of the film.", "interface_dipole_eV": "How far joining raises the film's levels against the substrate's, from where a common vacuum level puts them.", "standard_errors": "Rough allowances for tied endings, a field in a slab, charge in r²SCAN's bands or a semimetal's gap on the k-mesh. They aren't statistical, and leave out the method's own error."}, "search": ["the learned potential PET-MAD, with D3's dispersion, relaxed 32 placings of 2 pairs of endings, and has a work of separation of 2.48 J/m² for this one", "PdF₄ ends, before relaxing and in one cell of its face, in F₂, Pd at 1.2 Å, F₄ at 2.4 Å (the cut goes through a plane of F₄, and leaves it partly filled, with F₂)", "YScO₃ ends, before relaxing and in one cell of its face, in O₂, YO at 0.7 Å, Sc₂ at 1.4 Å, YO at 2.1 Å (the cut goes through a plane of YO₃, and leaves it partly filled, with O₂)"], "other_endings": ["in the same DFT with YScO₃ ending in Y, O₂ at 0.5 Å, O at 0.9 Å, Sc₂ at 1.5 Å (the cut goes through a plane of YO₃, and leaves it partly filled, with O₂), which ranks 0.15 J/m² behind: valence offset +1.06 eV, conduction offset +4.40 eV, dipole −4.60 eV and work of separation 1.69 J/m², with a bare ionisation energy of 5.97 eV for YScO₃ and O–F nearest across (its joined cell's furthest atom, of F, moved 3.18 Å; less sure, for next to no gap in the joined cell, states deep in a bare slab's gap, a rearranged joined cell and a rearranged bare slab)", "another pair of endings ties with the first, in this ranking or in the potential's alone, so its values could have come first"], "bonding": "shortest distance across 1.99 Å (O–Pd, the film's atom first); contacts within 1.17 times their covalent radii and 0.7 Å of both atoms' shortest: O–Pd 3.8 per nm² at 1.99 Å, Sc–F 5.7 per nm² at 2.07–2.17 Å, Y–F 9.5 per nm² at 2.16–2.85 Å", "structure": {"cell_A": [[5.483, 0.0, 0.0], [-0.208, 9.614, 0.0], [0.0, 0.0, 56.0]], "symbols": "F F Pd F F F F Pd F F F F Pd F F F F Pd F F F F Pd F F F F Pd F F F F Pd F F F F Pd F F F F Pd F F F F Pd F F F F Pd F F F F Pd F F F F Pd F F F F Pd F F F F Pd F F F F Pd F F F F Pd F F F F Pd F F F F Pd F F F F Pd F F O O Y O Sc Sc O Y O O O O Y O Sc Sc O Y O O O O Y O Sc Sc O Y O O O O Y O Sc Sc O Y O O O O Y O Sc Sc O Y O O O O Y O Sc Sc O Y O O O O Y O Sc Sc O Y O O O O Y O Sc Sc O Y O O", "substrate_atoms": 100, "positions_from_the_learned_potential_A": [[3.43, 1.44, 6.97], [4.72, 3.71, 7.31], [4.27, 2.28, 8.37], [4.05, 0.61, 9.47], [2.72, 3.0, 9.05], [1.33, 0.6, 9.63], [5.39, 3.05, 9.82], [2.7, 0.01, 10.72], [1.34, 4.04, 11.83], [2.75, 1.61, 11.65], [0.02, 1.57, 11.98], [4.07, 4.04, 11.97], [5.44, 0.07, 13.04], [2.62, 3.17, 14.1], [4.08, 0.74, 14.11], [5.4, 3.14, 14.26], [1.3, 0.77, 14.26], [1.28, 2.48, 15.32], [2.76, 1.63, 16.38], [1.35, 3.99, 16.38], [4.09, 3.99, 16.53], [0.02, 1.63, 16.53], [4.02, 2.48, 17.59], [4.04, 0.77, 18.65], [2.66, 3.14, 18.66], [1.34, 0.74, 18.81], [5.36, 3.17, 18.81], [2.7, 0.07, 19.87], [1.34, 4.03, 20.93], [2.77, 1.59, 20.93], [0.03, 1.59, 21.08], [4.08, 4.03, 21.08], [5.44, 0.07, 22.14], [2.62, 3.17, 23.2], [4.08, 0.74, 23.21], [5.4, 3.14, 23.36], [1.3, 0.77, 23.36], [1.26, 2.49, 24.42], [2.82, 1.72, 25.42], [1.36, 4.0, 25.46], [4.2, 4.03, 25.76], [5.39, 1.68, 25.58], [3.97, 2.52, 26.79], [3.75, 0.85, 28.07], [2.63, 3.4, 27.71], [1.28, 0.78, 27.22], [5.08, 3.21, 28.28], [2.04, 0.25, 28.85], [1.64, 2.02, 29.31], [3.98, 5.26, 30.61], [0.58, 6.25, 6.97], [1.88, 8.52, 7.31], [1.43, 7.09, 8.37], [1.21, 5.42, 9.47], [-0.12, 7.81, 9.05], [3.96, 5.4, 9.63], [2.54, 7.85, 9.82], [5.34, 4.82, 10.72], [3.98, 8.85, 11.83], [-0.1, 6.42, 11.65], [2.66, 6.38, 11.98], [1.22, 8.84, 11.97], [2.6, 4.88, 13.04], [5.26, 7.98, 14.1], [1.23, 5.55, 14.11], [2.55, 7.95, 14.26], [3.94, 5.58, 14.26], [3.91, 7.28, 15.32], [-0.09, 6.44, 16.38], [3.99, 8.8, 16.38], [1.24, 8.8, 16.53], [2.66, 6.44, 16.53], [1.17, 7.28, 17.59], [1.2, 5.58, 18.65], [5.29, 7.95, 18.66], [3.97, 5.55, 18.81], [2.52, 7.98, 18.81], [5.34, 4.88, 19.87], [3.97, 8.84, 20.93], [-0.07, 6.39, 20.93], [2.67, 6.39, 21.08], [1.23, 8.84, 21.08], [2.6, 4.88, 22.14], [5.26, 7.98, 23.2], [1.23, 5.55, 23.21], [2.55, 7.95, 23.36], [3.94, 5.58, 23.36], [3.91, 7.28, 24.42], [-0.06, 6.41, 25.47], [3.94, 8.78, 25.5], [1.2, 8.68, 25.51], [2.67, 6.42, 25.65], [1.19, 7.26, 26.7], [1.3, 5.62, 27.83], [-0.17, 7.99, 27.74], [4.11, 5.85, 27.95], [2.33, 8.08, 28.11], [-0.09, 5.28, 29.17], [0.72, 6.94, 30.58], [0.19, 0.06, 29.65], [1.02, 3.27, 49.03], [3.81, 1.64, 48.49], [2.96, 3.65, 48.44], [4.19, 5.66, 48.3], [2.84, 6.81, 47.5], [0.14, 2.14, 47.77], [1.53, 8.32, 47.25], [3.06, 0.46, 46.76], [2.06, 5.11, 46.8], [4.6, 3.45, 46.52], [1.88, 2.33, 46.46], [5.18, 0.64, 46.27], [-0.08, 5.45, 46.39], [4.05, 7.43, 46.06], [0.29, 8.53, 45.5], [2.9, 3.74, 45.33], [1.86, 9.61, 44.77], [0.36, 1.92, 44.52], [0.95, 6.75, 44.61], [4.0, 5.2, 44.31], [1.3, 3.92, 44.1], [3.72, 2.36, 43.99], [3.06, 7.21, 43.95], [4.59, 9.13, 43.71], [3.08, 0.59, 43.1], [0.23, 5.4, 43.1], [1.35, 1.64, 42.51], [2.91, 3.63, 42.23], [2.2, 8.43, 42.21], [4.64, 6.83, 41.98], [1.93, 5.62, 41.92], [5.03, 4.01, 41.68], [0.08, 8.84, 41.67], [4.1, 1.17, 41.36], [0.3, 2.25, 40.78], [2.94, 7.05, 40.78], [1.98, 3.32, 40.21], [0.31, 5.26, 39.9], [1.05, 0.48, 39.89], [3.94, 8.48, 39.65], [1.23, 7.27, 39.58], [3.68, 5.67, 39.36], [3.17, 0.86, 39.33], [4.73, 2.85, 39.05], [3.0, 3.9, 38.47], [0.16, 8.71, 38.47], [1.28, 4.95, 37.88], [2.84, 6.94, 37.6], [2.33, 2.12, 37.58], [4.78, 0.53, 37.35], [1.86, 8.93, 37.29], [4.96, 7.31, 37.04], [0.22, 2.53, 37.03], [4.03, 4.48, 36.73], [0.23, 5.55, 36.15], [3.07, 0.75, 36.15], [1.89, 6.69, 35.58], [0.27, 8.58, 35.21], [0.97, 3.82, 35.32], [4.15, 2.2, 35.15], [1.26, 0.99, 35.16], [3.64, 9.05, 34.7], [3.1, 4.14, 34.68], [4.64, 6.1, 34.48], [3.0, 7.25, 33.79], [0.32, 2.37, 33.92], [1.39, 8.39, 33.18], [3.12, 0.71, 32.63], [2.24, 5.46, 32.97], [4.65, 3.75, 32.8], [2.08, 2.68, 33.05], [5.37, 0.94, 32.33], [0.08, 5.73, 32.42], [4.29, 7.69, 32.3], [0.29, 8.72, 31.52], [2.74, 3.94, 31.58], [2.25, 9.36, 30.72], [5.39, 2.36, 30.58], [0.96, 4.33, 30.64], [3.39, 2.22, 30.9]], "relaxed_positions_A": [[3.43, 1.44, 6.97], [4.72, 3.71, 7.31], [4.27, 2.28, 8.37], [4.05, 0.61, 9.47], [2.72, 3.0, 9.05], [1.33, 0.6, 9.63], [5.39, 3.05, 9.82], [2.7, 0.01, 10.72], [1.34, 4.04, 11.83], [2.75, 1.61, 11.65], [0.02, 1.57, 11.98], [4.07, 4.04, 11.97], [5.44, 0.07, 13.04], [2.62, 3.17, 14.1], [4.08, 0.74, 14.11], [5.4, 3.14, 14.26], [1.3, 0.77, 14.26], [1.28, 2.48, 15.32], [2.76, 1.63, 16.38], [1.35, 3.99, 16.38], [4.09, 3.99, 16.53], [0.02, 1.63, 16.53], [4.02, 2.48, 17.59], [4.04, 0.77, 18.65], [2.66, 3.14, 18.66], [1.34, 0.74, 18.81], [5.36, 3.17, 18.81], [2.7, 0.07, 19.87], [1.34, 4.03, 20.93], [2.77, 1.59, 20.93], [0.03, 1.59, 21.08], [4.08, 4.03, 21.08], [5.44, 0.07, 22.14], [2.62, 3.17, 23.2], [4.08, 0.74, 23.21], [5.4, 3.14, 23.36], [1.3, 0.77, 23.36], [1.27, 2.5, 24.43], [2.85, 1.77, 25.43], [1.36, 4.02, 25.46], [4.19, 4.1, 25.7], [5.38, 1.74, 25.59], [3.97, 2.62, 26.78], [3.73, 0.98, 28.07], [2.63, 3.49, 27.71], [1.32, 0.95, 27.22], [5.11, 3.41, 28.25], [2.01, 0.35, 28.85], [1.61, 2.11, 29.36], [4.0, 5.12, 30.45], [0.58, 6.25, 6.97], [1.88, 8.52, 7.31], [1.43, 7.09, 8.37], [1.21, 5.42, 9.47], [-0.12, 7.81, 9.05], [3.96, 5.4, 9.63], [2.54, 7.85, 9.82], [5.34, 4.82, 10.72], [3.98, 8.85, 11.83], [-0.1, 6.42, 11.65], [2.66, 6.38, 11.98], [1.22, 8.84, 11.97], [2.6, 4.88, 13.04], [5.26, 7.98, 14.1], [1.23, 5.55, 14.11], [2.55, 7.95, 14.26], [3.94, 5.58, 14.26], [3.91, 7.28, 15.32], [-0.09, 6.44, 16.38], [3.99, 8.8, 16.38], [1.24, 8.8, 16.53], [2.66, 6.44, 16.53], [1.17, 7.28, 17.59], [1.2, 5.58, 18.65], [5.29, 7.95, 18.66], [3.97, 5.55, 18.81], [2.52, 7.98, 18.81], [5.34, 4.88, 19.87], [3.97, 8.84, 20.93], [-0.07, 6.39, 20.93], [2.67, 6.39, 21.08], [1.23, 8.84, 21.08], [2.6, 4.88, 22.14], [5.26, 7.98, 23.2], [1.23, 5.55, 23.21], [2.55, 7.95, 23.36], [3.94, 5.58, 23.36], [3.92, 7.29, 24.42], [-0.02, 6.48, 25.46], [3.97, 8.8, 25.48], [1.23, 8.76, 25.5], [2.68, 6.47, 25.66], [1.2, 7.36, 26.69], [1.36, 5.7, 27.83], [-0.13, 8.16, 27.69], [4.21, 5.97, 27.88], [2.35, 8.19, 28.05], [-0.04, 5.26, 29.12], [0.55, 6.86, 30.22], [0.16, 0.13, 29.64], [0.99, 3.1, 48.98], [3.79, 1.48, 48.43], [2.94, 3.48, 48.38], [4.16, 5.49, 48.24], [2.81, 6.64, 47.44], [0.11, 1.97, 47.71], [1.5, 8.15, 47.19], [3.03, 0.3, 46.71], [2.03, 4.95, 46.74], [4.58, 3.28, 46.46], [1.86, 2.16, 46.4], [5.15, 0.47, 46.21], [-0.1, 5.29, 46.33], [4.02, 7.26, 46.0], [0.26, 8.36, 45.45], [2.87, 3.58, 45.27], [1.83, 9.44, 44.71], [0.33, 1.75, 44.46], [0.93, 6.59, 44.56], [3.98, 5.03, 44.25], [1.27, 3.75, 44.04], [3.69, 2.19, 43.93], [3.04, 7.04, 43.9], [4.57, 8.96, 43.65], [3.05, 0.42, 43.04], [0.2, 5.23, 43.04], [1.33, 1.47, 42.45], [2.88, 3.46, 42.17], [2.17, 8.26, 42.15], [4.61, 6.67, 41.92], [1.9, 5.45, 41.86], [5.01, 3.84, 41.62], [0.05, 8.67, 41.61], [4.08, 1.0, 41.3], [0.27, 2.08, 40.72], [2.91, 6.89, 40.72], [1.95, 3.15, 40.15], [0.29, 5.1, 39.84], [1.02, 0.32, 39.84], [3.92, 8.32, 39.59], [1.21, 7.11, 39.52], [3.65, 5.5, 39.3], [3.14, 0.69, 39.27], [4.7, 2.69, 39.0], [2.98, 3.73, 38.41], [0.13, 8.54, 38.41], [1.25, 4.78, 37.82], [2.81, 6.77, 37.54], [2.3, 1.96, 37.52], [4.75, 0.36, 37.29], [1.83, 8.76, 37.23], [4.93, 7.15, 36.99], [0.19, 2.37, 36.98], [4.0, 4.31, 36.67], [0.2, 5.39, 36.09], [3.05, 0.58, 36.09], [1.87, 6.49, 35.49], [0.23, 8.39, 35.17], [0.93, 3.64, 35.22], [4.0, 2.05, 34.99], [1.26, 0.81, 35.03], [3.6, 8.88, 34.6], [3.06, 4.05, 34.66], [4.62, 5.96, 34.41], [2.97, 7.1, 33.72], [0.24, 2.18, 33.92], [1.31, 8.14, 33.07], [3.03, 0.59, 32.65], [2.24, 5.3, 32.9], [4.58, 3.63, 32.71], [1.81, 2.52, 32.69], [5.26, 0.7, 32.39], [0.09, 5.62, 32.41], [4.26, 7.46, 32.17], [0.2, 8.61, 31.45], [2.77, 3.82, 31.48], [2.15, 9.33, 30.72], [5.52, 2.27, 30.83], [0.98, 4.34, 30.56], [3.5, 2.09, 30.84]], "largest_force_eV_per_A": 0.06}, "notes_on_the_results": {"warnings": ["Alone, the slab of PdF₄ has states deep in its gap, as a face that isn't fully reconstructed does. Its bare levels, the dipole and the work may therefore be far from a real surface's, and so may the line-up where the crystals hardly bond.", "The slab of YScO₃ carries a field, by which its levels are put 0.26 eV higher at the interface than in its middle. The values are less sure for that.", "YScO₃'s bare levels, and so the dipole, are those of its partly filled plane, and may be far from a real surface's. So may the line-up, where the crystals hardly bond.", "The joined cell has next to no gap in r²SCAN, so the offsets depend on how the states there are filled.", "The joined cell has rearranged, moving an atom of F in PdF₄ by 1.7 Å, and another search could end elsewhere.", "Alone, the slab of PdF₄ has rearranged, moving an atom of F by 2.8 Å. Its bare levels are that slab's, and the work is measured against it.", "The calculated cell of PdF₄ differs in shape from its measured one by over 5%, so the fit and the strains may not be the real crystal's."]}, "run_times": ["structure search with the learned potential PET-MAD and D3 (180 atoms): 454 s on 16 vCPUs (Intel Xeon).", "r²SCAN+rVV10 potentials and edges of a bulk crystal in our DFT code, 2 runs (10 to 20 atoms): 9 to 13 s each on 16 vCPUs (AMD EPYC).", "HSE06 band edges of a bulk crystal in our DFT code (10 atoms): 19 s on 16 vCPUs (Intel Xeon).", "HSE06 band edges of a bulk crystal in our DFT code (20 atoms): 14 s on 60 vCPUs (AMD EPYC).", "r²SCAN+rVV10 relaxation of a slab in our DFT code, 5 runs (80 to 180 atoms): 108 to 1,761 s each on 16 vCPUs (AMD EPYC, Intel Xeon).", "r²SCAN+rVV10 single point of a slab in our DFT code, 5 runs (80 to 180 atoms): 42 to 322 s each on 16 vCPUs (Intel Xeon)."]}